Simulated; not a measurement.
{"material": "Na(110) on Li-ended LiAlO₂(101) (γ-LiAlO₂ structure)", "family": "metal films on oxides and halides", "design": {"metal": "Na(110)", "substrate": "LiAlO2(101):Li"}, "interface": "Na(110) on Li-ended LiAlO₂(101) (γ-LiAlO₂ structure)", "metal_structure": "bcc", "model": "A clean film on a clean face, at 0 K. It is strained to a common cell with at least six of its atoms to a layer, and never to a smaller one or a multiple of that, even where the two lattices match, so it usually meets the face at many different sites. The work of adhesion is the work to part them, or twice the metal's surface energy if that is less. The contact angle follows from it by the Young–Dupré equation.", "method": "r²SCAN+rVV10 with PAW at 450 eV, in the DFT code. The learned potential PET-MAD searched for the face's reconstruction and the film's placing, and DFT relaxed the lowest that it found, with the ceramic's lower half held and the film's outer layers rigid. There is no dipole correction. Each material's crystal and surface energy, and an insulator's band edges, were calculated once beforehand, and aren't among this design's timed runs.", "check_against_measurements": {"summary": "The work of adhesion was compared with published wetting, mostly read at second hand (Harding 1970, Ogino 1973, Li 1992, Gladkikh 2015, and others). Nearly all is of liquid drops, whose works were divided by 0.78, the median ratio of the liquids' measured tensions to the calculated surface energies. On 46 pairs, changes were 0.73 J/m² off, against 0.84 for predicting none, but changes of substrate alone were no better than predicting none, and Fe, Co and Ni on silica came out about 1 J/m² too low. So the least change is supported only for a change of metal. A single contact angle, fitted to all pairs, does better, at 0.60. Pairs that reacted in the laboratory were left out, though some are allowed here, such as Ti on MgO. The angle was not scored, and the height and the barrier are unchecked. Three pairs that were found later, on Y₂O₃ and BaTiO₃, were missed by 0.4 to 0.6 J/m², and leave those figures nearly as they are. Only 16 of the listed crystals were compared, so the rest are unchecked, as are films of Sb, Bi and compounds.", "properties": {"work of adhesion": {"bar": "missed, with an error in a change of 0.73 J/m² where at most 0.45 was allowed, and 73% of signs right where 80% were needed", "least_change_taken_as_resolved": "0.8 J/m²"}}, "failed": {"a work of adhesion's change between two substrates": "an error in a change of 0.68 J/m², against a bar of 0.45 and 0.60 for predicting no change"}}, "known_limit": "The work to part is the strained film's, while the metal's surface energy is the unstrained one. The contact angle, the cap on the work of adhesion and any interface energy therefore mix the two, and may be biased where the strain changes the film's area by over 5%, as it does in this cell. The size of that bias wasn't calculated.", "warnings": ["This face's ending names its highest atoms, or an ionic crystal's highest cation, which needn't make up its whole outer plane.", "To fit the cell, the film is strained by over 7% in one direction, far more than a thick film would hold. The work to part is that strained film's, while the metal's surface energy, which sets the contact angle and caps the work of adhesion, is the unstrained one."], "caution": "Some of these results are doubtful; see the notes after them.", "work_of_adhesion_J_per_m2": 0.44, "work_to_part_J_per_m2": 0.44, "work_to_part_before_sides_relax_J_per_m2": 0.66, "work_to_part_by_PET_MAD_J_per_m2": 0.34, "given_back_as_sides_relax_J_per_m2": {"film": 0.15, "ceramic": 0.06}, "contact_angle_degrees": 46, "metal_surface_energy_J_per_m2": 0.26, "ceramic_surface_energy_mean_of_both_faces_J_per_m2": 1.73, "first_layer_above_highest_ceramic_atom_angstrom": 1.27, "first_layer_to_nearest_ceramic_atom": {"Na–O": {"least_angstrom": 2.31, "mean_angstrom": 2.66, "film_atoms": 7, "film_atoms_near_the_least": 6, "near_means_within_angstrom": 0.35}, "Na–Al": {"least_angstrom": 3.21, "mean_angstrom": 3.8, "film_atoms": 7, "film_atoms_near_the_least": 2, "near_means_within_angstrom": 0.35}, "Na–Li": {"least_angstrom": 2.73, "mean_angstrom": 3.01, "film_atoms": 7, "film_atoms_near_the_least": 4, "near_means_within_angstrom": 0.35}}, "in_the_top_angstrom_of_a_cell_of_the_bare_face": "2 Li and 2 O", "area_angstrom2": 83.1, "film_principal_strains": [0.0441, -0.0923], "angle_as_laid_between_film_shortest_in_plane_bond_and_face_shortest_repeat_degrees": 38.2, "k_mesh": [3, 3, 1], "electron_barrier_with_HSE06_edges_eV": 1.24, "ceramic_HSE06_gap_on_its_mesh_eV": 6.59, "barrier_range_over_the_middle_atoms_eV": 0.38, "barrier_definition": "The bulk's HSE06 conduction edge, lined up on the electrostatic potential at the slab's middle atoms, less the slab's r²SCAN+rVV10 Fermi level. The range is the span of those atoms' line-ups. That span is between single sites of a thin, relaxed slab, and isn't the mean's error. In 173 test designs the innermost atoms alone moved the mean by at most about 0.25 eV.", "bulk_HSE06_and_r2SCAN_edges_seconds_on_16_CPUs": 29, "crystals": ["LiAlO₂ is indexed in P41212, with a = 5.143 Å, c = 6.233 Å, as DFT relaxed it. It started from the Crystallography Open Database's entry 4002659, which PET-MAD relaxed first."], "structure_relaxed_by_PET_MAD": {"cell_angstrom": [[-8.081, 5.143, 0.0], [-8.081, -5.143, 0.0], [0.0, 0.0, 33.382]], "elements": ["O", "O", "Al", "Al", "O", "O", "O", "O", "Al", "Al", "Al", "Al", "O", "O", "O", "O", "Al", "Al", "O", "O", "Li", "Li", "O", "O", "Li", "Li", "Li", "Li", "O", "O", "Li", "Li", "O", "O", "Al", "Al", "O", "O", "O", "O", "Al", "Al", "Al", "Al", "O", "O", "O", "O", "Al", "Al", "O", "O", "Li", "Li", "O", "O", "Li", "Li", "Li", "Li", "O", "O", "Li", "Li", "O", "O", "Al", "Al", "O", "O", "O", "O", "Al", "Al", "Al", "Al", "O", "O", "O", "O", "Al", "Al", "O", "O", "Li", "Li", "O", "O", "Li", "Li", "Li", "Li", "O", "O", "Li", "Li", "Na", "Na", "Na", "Na", "Na", "Na", "Na", "Na", "Na", "Na", "Na", "Na", "Na", "Na", "Na", "Na", "Na", "Na", "Na", "Na", "Na", "Na", "Na", "Na", "Na", "Na", "Na", "Na"], "positions_angstrom": [[-4.962, 1.299, 5.5], [-13.043, 1.299, 5.5], [-6.441, 0.74, 6.029], [-14.522, 0.74, 6.029], [-7.016, 4.312, 5.919], [-7.016, -0.831, 5.919], [-2.26, 0.896, 6.5], [-10.341, 0.896, 6.5], [-10.308, -0.763, 6.811], [-2.227, -0.763, 6.811], [-3.824, 1.706, 6.714], [-11.905, 1.706, 6.714], [-11.701, -1.706, 6.876], [-3.62, -1.706, 6.876], [-7.287, 1.692, 7.191], [-7.287, -3.451, 7.191], [-7.358, 3.442, 7.348], [-7.358, -1.701, 7.348], [-9.054, -1.447, 7.739], [-9.054, 3.696, 7.739], [-9.127, -3.544, 7.747], [-9.127, 1.598, 7.747], [-4.386, 1.087, 8.312], [-12.467, 1.087, 8.312], [-12.678, -0.965, 8.351], [-4.598, -0.965, 8.351], [-6.155, 1.641, 8.861], [-6.155, -3.502, 8.861], [-6.369, 3.68, 8.8], [-6.369, -1.463, 8.8], [-9.802, -1.612, 9.482], [-9.802, 3.531, 9.482], [-9.837, -3.651, 9.534], [-9.837, 1.491, 9.534], [-3.392, 0.911, 9.764], [-11.473, 0.911, 9.764], [-11.474, -0.849, 9.971], [-3.394, -0.849, 9.971], [-7.113, 0.866, 10.343], [-7.113, -4.277, 10.343], [-6.919, 4.253, 10.374], [-6.919, -0.89, 10.374], [-8.608, -3.472, 10.778], [-8.608, 1.671, 10.778], [-8.402, -1.718, 10.824], [-8.402, 3.424, 10.824], [-4.084, 1.718, 11.161], [-12.164, 1.718, 11.161], [-12.158, -1.671, 11.372], [-4.077, -1.671, 11.372], [-13.788, -1.079, 11.652], [-5.703, -1.075, 11.651], [-5.725, 0.95, 11.776], [-13.816, 0.965, 11.808], [-9.165, -4.058, 12.357], [-9.166, 1.079, 12.349], [-9.349, -0.974, 12.336], [-9.338, 4.195, 12.326], [-2.897, 1.599, 12.786], [-10.995, 1.584, 12.784], [-11.17, -1.483, 12.833], [-3.05, -1.496, 12.81], [-6.566, 3.43, 13.186], [-6.513, -1.657, 13.254], [-6.496, 1.49, 13.475], [-6.513, -3.625, 13.512], [-8.147, -4.206, 13.775], [-8.12, 0.874, 13.741], [-8.113, -0.876, 13.987], [-8.059, 4.317, 14.043], [-3.788, 0.853, 14.371], [-11.942, 0.858, 14.407], [-11.705, -0.909, 14.401], [-3.575, -0.913, 14.375], [-5.298, 1.662, 14.772], [-13.427, 1.723, 14.839], [-13.195, -1.717, 14.888], [-5.086, -1.678, 14.828], [-8.853, -3.437, 15.217], [-8.819, 1.681, 15.161], [-8.795, -1.661, 15.433], [-8.788, 3.439, 15.424], [-10.44, -1.047, 15.624], [-2.353, -1.113, 15.636], [-2.42, 0.922, 15.76], [-10.468, 0.923, 15.626], [-5.942, 1.142, 16.306], [-14.178, 1.161, 16.312], [-14.516, -0.548, 15.484], [-6.192, -0.627, 15.861], [-6.091, 2.881, 16.92], [-6.62, -2.479, 17.304], [-7.696, 3.854, 16.726], [-7.776, -1.139, 16.763], [-7.909, -4.488, 16.688], [-7.784, 0.843, 16.609], [-17.587, 1.118, 19.525], [-21.189, 0.804, 18.546], [-24.195, 3.207, 18.999], [-19.265, -1.845, 17.865], [-16.168, 4.386, 19.118], [-19.046, 3.821, 17.902], [-13.531, 0.502, 18.543], [-16.089, -0.547, 22.162], [-19.735, -0.108, 21.889], [-23.2, 0.935, 21.99], [-10.543, 1.502, 21.245], [-14.067, 2.445, 21.446], [-17.539, 3.166, 22.171], [-20.892, 3.505, 21.24], [-17.534, 1.091, 24.905], [-20.998, 1.826, 24.905], [-24.461, 2.561, 24.905], [-19.843, -1.847, 24.905], [-15.226, 4.03, 24.905], [-18.689, 4.765, 24.905], [-14.071, 0.357, 24.905], [-16.957, -0.745, 27.882], [-20.42, -0.011, 27.882], [-23.884, 0.724, 27.882], [-11.185, 1.459, 27.882], [-14.648, 2.193, 27.882], [-18.112, 2.928, 27.882], [-21.575, 3.663, 27.882]]}, "structure_relaxed_by_DFT": {"cell_angstrom": [[-8.081, 5.143, 0.0], [-8.081, -5.143, 0.0], [0.0, 0.0, 33.382]], "elements": ["O", "O", "Al", "Al", "O", "O", "O", "O", "Al", "Al", "Al", "Al", "O", "O", "O", "O", "Al", "Al", "O", "O", "Li", "Li", "O", "O", "Li", "Li", "Li", "Li", "O", "O", "Li", "Li", "O", "O", "Al", "Al", "O", "O", "O", "O", "Al", "Al", "Al", "Al", "O", "O", "O", "O", "Al", "Al", "O", "O", "Li", "Li", "O", "O", "Li", "Li", "Li", "Li", "O", "O", "Li", "Li", "O", "O", "Al", "Al", "O", "O", "O", "O", "Al", "Al", "Al", "Al", "O", "O", "O", "O", "Al", "Al", "O", "O", "Li", "Li", "O", "O", "Li", "Li", "Li", "Li", "O", "O", "Li", "Li", "Na", "Na", "Na", "Na", "Na", "Na", "Na", "Na", "Na", "Na", "Na", "Na", "Na", "Na", "Na", "Na", "Na", "Na", "Na", "Na", "Na", "Na", "Na", "Na", "Na", "Na", "Na", "Na"], "positions_angstrom": [[-4.962, 1.299, 5.5], [-13.043, 1.299, 5.5], [-6.441, 0.74, 6.029], [-14.522, 0.74, 6.029], [-7.016, 4.312, 5.919], [-7.016, -0.831, 5.919], [-2.26, 0.896, 6.5], [-10.341, 0.896, 6.5], [-10.308, -0.763, 6.811], [-2.227, -0.763, 6.811], [-3.824, 1.706, 6.714], [-11.905, 1.706, 6.714], [-11.701, -1.706, 6.876], [-3.62, -1.706, 6.876], [-7.287, 1.692, 7.191], [-7.287, -3.451, 7.191], [-7.358, 3.442, 7.348], [-7.358, -1.701, 7.348], [-9.054, -1.447, 7.739], [-9.054, 3.696, 7.739], [-9.127, -3.544, 7.747], [-9.127, 1.598, 7.747], [-4.386, 1.087, 8.312], [-12.467, 1.087, 8.312], [-12.678, -0.965, 8.351], [-4.598, -0.965, 8.351], [-6.155, 1.641, 8.861], [-6.155, -3.502, 8.861], [-6.369, 3.68, 8.8], [-6.369, -1.463, 8.8], [-9.802, -1.612, 9.482], [-9.802, 3.531, 9.482], [-9.837, -3.651, 9.534], [-9.837, 1.491, 9.534], [-3.392, 0.911, 9.764], [-11.473, 0.911, 9.764], [-11.474, -0.849, 9.971], [-3.394, -0.849, 9.971], [-7.113, 0.866, 10.343], [-7.113, -4.277, 10.343], [-6.919, 4.253, 10.374], [-6.919, -0.89, 10.374], [-8.608, -3.472, 10.778], [-8.608, 1.671, 10.778], [-8.402, -1.718, 10.824], [-8.402, 3.424, 10.824], [-4.084, 1.718, 11.161], [-12.164, 1.718, 11.161], [-12.158, -1.671, 11.372], [-4.077, -1.671, 11.372], [-13.786, -1.079, 11.632], [-5.7, -1.072, 11.632], [-5.719, 0.943, 11.804], [-13.809, 0.962, 11.838], [-9.17, -4.07, 12.337], [-9.183, 1.068, 12.322], [-9.35, -0.984, 12.357], [-9.324, 4.182, 12.361], [-2.886, 1.618, 12.818], [-10.99, 1.596, 12.826], [-11.166, -1.475, 12.812], [-3.049, -1.495, 12.795], [-6.53, 3.439, 13.217], [-6.498, -1.629, 13.286], [-6.515, 1.476, 13.451], [-6.518, -3.612, 13.485], [-8.145, -4.208, 13.768], [-8.139, 0.859, 13.726], [-8.148, -0.895, 13.929], [-8.065, 4.309, 14.009], [-3.809, 0.858, 14.334], [-11.963, 0.865, 14.394], [-11.72, -0.9, 14.385], [-3.588, -0.905, 14.362], [-5.322, 1.654, 14.765], [-13.448, 1.73, 14.845], [-13.222, -1.719, 14.802], [-5.104, -1.667, 14.798], [-8.867, -3.441, 15.181], [-8.854, 1.663, 15.12], [-8.804, -1.666, 15.402], [-8.799, 3.416, 15.392], [-10.454, -1.065, 15.586], [-2.35, -1.101, 15.593], [-2.432, 0.937, 15.759], [-10.496, 0.91, 15.699], [-5.954, 1.141, 16.297], [-14.23, 1.154, 16.292], [-14.508, -0.566, 15.526], [-6.088, -0.669, 16.044], [-6.139, 2.835, 16.985], [-6.804, -2.558, 17.346], [-7.711, 3.807, 16.692], [-7.794, -1.132, 16.725], [-7.967, -4.559, 16.725], [-7.809, 0.83, 16.584], [-17.633, 1.197, 19.587], [-21.155, 0.819, 18.588], [-24.189, 3.334, 18.968], [-19.179, -1.701, 17.809], [-16.17, 4.465, 19.067], [-18.984, 3.712, 17.822], [-13.346, 0.633, 18.464], [-16.128, -0.554, 22.133], [-19.761, -0.085, 21.911], [-23.21, 0.981, 21.935], [-10.525, 1.535, 21.123], [-14.1, 2.427, 21.45], [-17.48, 3.227, 22.185], [-20.844, 3.607, 21.297], [-17.542, 1.084, 24.874], [-21.005, 1.818, 24.874], [-24.468, 2.553, 24.874], [-19.85, -1.855, 24.874], [-15.233, 4.022, 24.874], [-18.696, 4.757, 24.874], [-14.078, 0.349, 24.874], [-16.964, -0.753, 27.85], [-20.428, -0.018, 27.85], [-23.891, 0.716, 27.85], [-11.192, 1.451, 27.85], [-14.656, 2.186, 27.85], [-18.119, 2.92, 27.85], [-21.582, 3.655, 27.85]]}, "notes_on_the_results": {"warnings": ["The first layer's atoms have moved sideways against one another by 0.8 Å in rms, so that layer has turned or rearranged under the rest of the film, and the results are for that structure. In PET-MAD this placing takes 0.34 J/m² to part, against a median of 0.30 for all 16."]}, "run_times": ["search of a film's placings with PET-MAD (124 atoms): 140 s on 16 vCPUs (AMD EPYC).", "r²SCAN+rVV10 relaxation of a slab, 5 runs (28 to 124 atoms): 15 to 482 s each on 16 vCPUs (AMD EPYC, Intel Xeon).", "r²SCAN+rVV10 levels of a slab (124 atoms): 37 s on 16 vCPUs (AMD EPYC)."]}